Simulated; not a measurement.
{"formula": "Sr2SiTe2S2", "space_group": "P2_1/m", "property": "refractive index and optical absorption", "method": {"name": "r²SCAN+rVV10 by independent particles, moved to HSE06's gap, without excitons, local fields, phonons or spin–orbit coupling", "program": "dft", "known_error": "In our tests on 54 crystals with direct gaps over 1.2 eV, it missed the refractive index measured below the gap by 3% on average, while Abbe numbers were about a quarter too high, and absorption near the edge was often only half the measured."}, "notes": ["If p, d or f levels of Te form a band edge, spin–orbit coupling mixes them, which can brighten a weak or forbidden transition, though not one that parity forbids, and can shrink the spread between polarisations.", "The onsets share the error of HSE06's gap. In our tests on 150 semiconductors to which it gave 1 to 4 eV, HSE06 missed the measured gap by 0.3 eV on average, and was up to about 1 eV too narrow in ionic ones.", "Coordinates of k are in the reciprocal axes of the conventional cell.", "The remaining notes are on the crystal's structure and ground state.", "The gap in r²SCAN+rVV10 is typically 20 to 30% too narrow, by our tests."], "caution": "Some of these results are doubtful; see the notes after them.", "values": {"refractive_index_at_long_wavelengths": 2.46, "electronic_permittivity": 6.07, "refractive_index_at_589_nm": 2.65, "refractive_index_at_589_nm_by_polarisation": {"along b": 2.53, "perpendicular to the bc plane": 2.58, "along c": 2.84}, "birefringence_at_long_wavelengths": 0.211, "birefringence_at_589_nm": 0.313, "abbe_number": null, "onset_of_direct_absorption_at_1_per_μm_eV": 2.84, "onset_above_band_gap_eV": 1.12, "onset_of_direct_absorption_at_10_per_μm_eV": 3.03, "direct_absorption_at_589_nm_per_μm": 0, "efficiency_of_an_ideal_solar_cell_0.5_μm_thick_by_direct_absorption_percent": 5.5}, "structure": {"cell": {"a": 7.127, "b": 6.79, "c": 8.57, "beta": 107.42}, "sites": [["Sr", "2e", 0.2045, 0.25, 0.05], ["Sr", "2e", 0.217, 0.25, 0.5551], ["Si", "2e", 0.7834, 0.25, 0.6945], ["Te", "2e", 0.6057, 0.25, 0.9052], ["Te", "2e", 0.6044, 0.25, 0.3969], ["S", "4f", 0.0197, 0.5058, 0.2555]], "relaxed_in": "r²SCAN+rVV10", "starting_structure": "a guess, made by putting other elements into another crystal's structure, and relaxing or resizing it with learned potentials"}, "ground_state": {"method": "r²SCAN+rVV10", "program": "dft", "energy_above_hull_meV_per_atom": 0, "magnetic_order": "none"}, "notes_on_the_results": {"notes": ["Every transition is moved up by 0.41 eV, which makes the least direct gap 2.12 eV, as in HSE06. The band gap in HSE06 is 1.72 eV, and without phonons nothing is absorbed between the two.", "The transition across r²SCAN+rVV10's least direct gap, at a point near k = (0.25, 0, 0), is forbidden or nearly so: its Kane energy 2|p|²/m is under 0.01 eV. The first transition at that point whose mean Kane energy is 1 eV or more lies 0.90 eV higher.", "Direct absorption that is under 1 per μm, but can still matter in a thick piece, begins at the least direct gap of 2.12 eV.", "Some polarisation reaches 1 per μm at 2.71 eV, and at 2.97 eV all of them do, a spread of 0.26 eV. The first polarisation lies nearly perpendicular to the ab plane and the last at 32° from a, 67° apart.", "Up to 9 eV, the mean ε₂, smoothed, has a peak of 9.6 at 5.5 eV.", "The mean index rises by 0.1881 from 656 to 486 nm, for an Abbe number of 8.8, which doesn't count, since the crystal absorbs at or near those wavelengths.", "Sunlight (AM1.5G) offers 22.0 mA/cm² above the band gap of 1.72 eV, of which a film 500 nm thick on a mirror, with no reflection at its front, absorbs 4.3 by direct transitions. With only the radiative loss of a perfect absorber with that gap, a film's efficiency would be 5.5%. With so indirect a gap a real film also absorbs with a phonon's help, as silicon does, and could be far more efficient.", "Spin–orbit coupling, which is left out, narrows the least direct gap by 0.08 eV, and may move the onsets by as much. The absorption at 589 nm could then be much stronger."]}, "run_times": {"this_property": ["HSE06 single point with band energies (14 atoms, 40 k-points, bands at 4 k-points): 26 s on 32 vCPUs (AMD EPYC).", "r²SCAN+rVV10 single point with independent-particle optics, 2 runs (14 atoms, 40 k-points): 37 s (1 k-point for the optics, 46 empty bands) and 14 min (91 empty bands) on 4 vCPUs (AMD EPYC).", "Together these used 74 vCPU-minutes."]}}